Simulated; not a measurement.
{"formula": "BaPdPtGa5", "space_group": "Imm2", "property": "plasma frequency and Fermi velocity", "method": {"name": "r²SCAN", "program": "The DFT code and BoltzTraP2 26.3.1", "known_error": "In our tests on 28 metals, its plasma frequencies missed the measured ones by 13% in the median and were mostly too high, most of all in the magnets Fe and FeSn, at 1.7 and 2.6 times the measured."}, "notes": ["BoltzTraP2 interpolated the bands from 560 irreducible k-points. The sums over the Fermi surface are at 300 K, without spin–orbit coupling. The plasma frequency is Drude's, unscreened. All electrons are taken to have one mean free path λ, which isn't calculated. Correlations that make electrons heavier are left out."], "values": {"plasma_frequency_eV": 4.81, "rms_fermi_velocity_1e5_m_per_s": 7.71, "resistivity_times_mean_free_path_1e-16_ohm_m2": 17.8, "lowest_plasma_frequency_eV": 3.97, "highest_plasma_frequency_eV": 5.64, "resistivity_times_mean_free_path_along_best_axis_1e-16_ohm_m2": 13.2, "resistivity_times_mean_free_path_along_worst_axis_1e-16_ohm_m2": 24.5}, "structure": {"cell": {"a": 4.239, "b": 7.22, "c": 10.362}, "sites": [["Ba", "2a", 0, 0, 0], ["Pd", "2b", 0, 0.5, 0.2316], ["Pt", "2b", 0, 0.5, 0.7701], ["Ga", "2b", 0, 0.5, 0.0023], ["Ga", "4d", 0, 0.1909, 0.3441], ["Ga", "4d", 0, 0.1906, 0.6527]], "relaxed_in": "r²SCAN", "starting_structure": "a calculated one from the Open Quantum Materials Database"}, "ground_state": {"method": "r²SCAN", "program": "dft", "energy_above_hull_meV_per_atom": 26, "magnetic_order": "none"}, "notes_on_the_results": {"notes": ["The plasma frequency is 5.64 eV along a, 4.67 along c and 3.97 along b, with a root mean square of 4.81. On their own k-mesh, these sums have 0.29 states per eV and atom at the Fermi level.", "The resistivity times λ is 13.2 × 10⁻¹⁶ Ω m² along a, 19.3 along c and 24.5 along b, with a harmonic mean of 17.8."]}, "run_times": {"this_property": ["r²SCAN single point with band energies (8 atoms, 288 k-points, bands at 98 k-points): 36 s on 4 vCPUs (AMD EPYC).", "r²SCAN single point with band energies, 4 runs (8 atoms, 288 k-points): from 21 s (bands at 244 k-points) to 28 s (bands at 560 k-points) on 16 vCPUs (AMD EPYC), summing to 94 s.", "BoltzTraP2, band interpolation and Boltzmann transport, 3 runs (8 atoms, 4 bands): from 6 s (98 irreducible k-points) to 8 s (560 irreducible k-points) on 4 vCPUs (AMD EPYC), summing to 20 s.", "Together these used 29 vCPU-minutes."]}}